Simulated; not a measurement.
{"series": "decomposition of an adsorbed fragment, as a guest atom changes (reaction: SiH₂* → SiH* + H*; crystal: Si; face: (001)-2×1; cover of the other sites: none; bridging neighbouring atoms of two dimers in one row (Si and Si))", "what_changes": "a guest atom", "about": "These values are gathered from the members' own records, and the series may have further members that aren't given here. A pair of members is compared in the methods that have both. The methods disagree on it if two put it in opposite orders, each by more than any stated margin, and it's otherwise too close to tell if one is within that margin. Signs are counted likewise. A percentage is null where the mean size is within the margin. Agreement between methods doesn't show that they're right.", "quantities": [{"quantity": "the barrier from the lowest earlier minimum on the surface to the saddle, in eV", "methods_and_checks": ["Plane-wave PAW DFT on slabs in the DFT code, with no zero-point terms. A learned potential proposed the structures, r²SCAN+rVV10 converged them, and any other method is a single point on those. This sort of step missed our check against measurements. Against a barrier that we estimated from the measured lifetime of SiH₃ on Si(001) and an assumed prefactor, with zero-point terms added and the lowest of our mechanisms, r²SCAN+rVV10 was 0.34 eV too low (36% of its size). On the same structures the error was 0.34 eV (37%) in HSE06-D3(BJ), 0.53 eV (56%) in rev-vdW-DF2, 0.40 eV (43%) in RPBE. RPBE has no dispersion term, so can put a state that dispersion binds, as it does a large adsorbed molecule, far too high. The methods' agreement is therefore also counted without it."], "members": [{"member": "none", "note": "Its own record lists a doubt.", "r²SCAN+rVV10": 1.02, "HSE06-D3(BJ)": 1.14, "rev-vdW-DF2": 0.75, "RPBE": 0.79}, {"member": "with one C atom in the nearest like top site that isn't bonded to the site", "note": "Its own record lists a doubt.", "r²SCAN+rVV10": 0.95, "HSE06-D3(BJ)": 0.99, "rev-vdW-DF2": 0.68, "RPBE": 0.74}, {"member": "with one C atom just under the site", "note": "Its own record lists a doubt.", "r²SCAN+rVV10": 0.66, "HSE06-D3(BJ)": 0.66, "rev-vdW-DF2": 0.39, "RPBE": 0.41}, {"member": "with one Ge atom in the nearest like top site that isn't bonded to the site", "note": "Its own record lists a doubt.", "r²SCAN+rVV10": 1.01, "HSE06-D3(BJ)": 1.13, "rev-vdW-DF2": 0.75, "RPBE": 0.79}, {"member": "with one Ge atom just under the site", "note": "Its own record lists a doubt.", "r²SCAN+rVV10": 1.01, "HSE06-D3(BJ)": 1.04, "rev-vdW-DF2": 0.73, "RPBE": 0.78}, {"member": "with one P atom in the nearest like top site that isn't bonded to the site", "note": "Its own record lists a doubt.", "r²SCAN+rVV10": 1.04, "HSE06-D3(BJ)": 1.14, "rev-vdW-DF2": 0.88, "RPBE": 0.91}, {"member": "with one P atom just under the site", "note": "Its own record lists a doubt.", "r²SCAN+rVV10": 0.93, "HSE06-D3(BJ)": 0.98, "rev-vdW-DF2": 0.84, "RPBE": 0.79}], "agreement": {"margin": 0.03, "all methods but RPBE": {"on_each_member's_sign": {"agree": 7, "disagree": 0}, "on_each_pair's_order": {"agree": 11, "disagree": 3, "too_close_to_tell": 7}}, "all methods": {"on_each_member's_sign": {"agree": 7, "disagree": 0}, "on_each_pair's_order": {"agree": 11, "disagree": 3, "too_close_to_tell": 7}}, "HSE06-D3(BJ) against r²SCAN+rVV10": {"on_each_member's_sign": {"agree": 7, "disagree": 0}, "on_each_pair's_order": {"agree": 14, "disagree": 0, "too_close_to_tell": 7}, "mean_difference": 0.0657, "mean_absolute_difference_as_percent_of_the_mean_size": 6.9, "mean_absolute_difference_in_changes_between_members_as_percent_of_their_mean_size": 43.5}, "rev-vdW-DF2 against r²SCAN+rVV10": {"on_each_member's_sign": {"agree": 7, "disagree": 0}, "on_each_pair's_order": {"agree": 11, "disagree": 3, "too_close_to_tell": 7}, "mean_difference": -0.229, "mean_absolute_difference_as_percent_of_the_mean_size": 24.2, "mean_absolute_difference_in_changes_between_members_as_percent_of_their_mean_size": 58.0}, "RPBE against r²SCAN+rVV10": {"on_each_member's_sign": {"agree": 7, "disagree": 0}, "on_each_pair's_order": {"agree": 11, "disagree": 0, "too_close_to_tell": 10}, "mean_difference": -0.201, "mean_absolute_difference_as_percent_of_the_mean_size": 21.3, "mean_absolute_difference_in_changes_between_members_as_percent_of_their_mean_size": 40.6}}}, {"quantity": "the largest rise on the whole way from the reactants to the products, any desorption included, in eV", "methods_and_checks": ["Plane-wave PAW DFT on slabs in the DFT code, with no zero-point terms. A learned potential proposed the structures, r²SCAN+rVV10 converged them, and any other method is a single point on those. This sort of step missed our check against measurements. Against a barrier that we estimated from the measured lifetime of SiH₃ on Si(001) and an assumed prefactor, with zero-point terms added and the lowest of our mechanisms, r²SCAN+rVV10 was 0.34 eV too low (36% of its size). On the same structures the error was 0.34 eV (37%) in HSE06-D3(BJ), 0.53 eV (56%) in rev-vdW-DF2, 0.40 eV (43%) in RPBE. RPBE has no dispersion term, so can put a state that dispersion binds, as it does a large adsorbed molecule, far too high. The methods' agreement is therefore also counted without it."], "members": [{"member": "none", "note": "Its own record lists a doubt.", "r²SCAN+rVV10": 1.02, "HSE06-D3(BJ)": 1.14, "rev-vdW-DF2": 0.75, "RPBE": 0.79}, {"member": "with one C atom in the nearest like top site that isn't bonded to the site", "note": "Its own record lists a doubt.", "r²SCAN+rVV10": 0.95, "HSE06-D3(BJ)": 0.99, "rev-vdW-DF2": 0.68, "RPBE": 0.74}, {"member": "with one C atom just under the site", "note": "Its own record lists a doubt.", "r²SCAN+rVV10": 0.66, "HSE06-D3(BJ)": 0.66, "rev-vdW-DF2": 0.39, "RPBE": 0.41}, {"member": "with one Ge atom in the nearest like top site that isn't bonded to the site", "note": "Its own record lists a doubt.", "r²SCAN+rVV10": 1.01, "HSE06-D3(BJ)": 1.13, "rev-vdW-DF2": 0.75, "RPBE": 0.79}, {"member": "with one Ge atom just under the site", "note": "Its own record lists a doubt.", "r²SCAN+rVV10": 1.01, "HSE06-D3(BJ)": 1.04, "rev-vdW-DF2": 0.73, "RPBE": 0.78}, {"member": "with one P atom in the nearest like top site that isn't bonded to the site", "note": "Its own record lists a doubt.", "r²SCAN+rVV10": 1.04, "HSE06-D3(BJ)": 1.14, "rev-vdW-DF2": 0.88, "RPBE": 0.91}, {"member": "with one P atom just under the site", "note": "Its own record lists a doubt.", "r²SCAN+rVV10": 0.93, "HSE06-D3(BJ)": 0.98, "rev-vdW-DF2": 0.84, "RPBE": 0.79}], "agreement": {"margin": 0.03, "all methods but RPBE": {"on_each_member's_sign": {"agree": 7, "disagree": 0}, "on_each_pair's_order": {"agree": 11, "disagree": 3, "too_close_to_tell": 7}}, "all methods": {"on_each_member's_sign": {"agree": 7, "disagree": 0}, "on_each_pair's_order": {"agree": 11, "disagree": 3, "too_close_to_tell": 7}}, "HSE06-D3(BJ) against r²SCAN+rVV10": {"on_each_member's_sign": {"agree": 7, "disagree": 0}, "on_each_pair's_order": {"agree": 14, "disagree": 0, "too_close_to_tell": 7}, "mean_difference": 0.0657, "mean_absolute_difference_as_percent_of_the_mean_size": 6.9, "mean_absolute_difference_in_changes_between_members_as_percent_of_their_mean_size": 43.5}, "rev-vdW-DF2 against r²SCAN+rVV10": {"on_each_member's_sign": {"agree": 7, "disagree": 0}, "on_each_pair's_order": {"agree": 11, "disagree": 3, "too_close_to_tell": 7}, "mean_difference": -0.229, "mean_absolute_difference_as_percent_of_the_mean_size": 24.2, "mean_absolute_difference_in_changes_between_members_as_percent_of_their_mean_size": 58.0}, "RPBE against r²SCAN+rVV10": {"on_each_member's_sign": {"agree": 7, "disagree": 0}, "on_each_pair's_order": {"agree": 11, "disagree": 0, "too_close_to_tell": 10}, "mean_difference": -0.201, "mean_absolute_difference_as_percent_of_the_mean_size": 21.3, "mean_absolute_difference_in_changes_between_members_as_percent_of_their_mean_size": 40.6}}}, {"quantity": "the reaction energy, in eV", "methods_and_checks": ["Plane-wave PAW DFT on slabs in the DFT code, with no zero-point terms. A learned potential proposed the structures, r²SCAN+rVV10 converged them, and any other method is a single point on those. This sort of step missed our check against measurements. Against a barrier that we estimated from the measured lifetime of SiH₃ on Si(001) and an assumed prefactor, with zero-point terms added and the lowest of our mechanisms, r²SCAN+rVV10 was 0.34 eV too low (36% of its size). On the same structures the error was 0.34 eV (37%) in HSE06-D3(BJ), 0.53 eV (56%) in rev-vdW-DF2, 0.40 eV (43%) in RPBE. RPBE has no dispersion term, so can put a state that dispersion binds, as it does a large adsorbed molecule, far too high. The methods' agreement is therefore also counted without it."], "members": [{"member": "none", "note": "Its own record lists a doubt.", "r²SCAN+rVV10": -0.42, "HSE06-D3(BJ)": -0.4, "rev-vdW-DF2": -0.58, "RPBE": -0.48}, {"member": "with one C atom in the nearest like top site that isn't bonded to the site", "note": "Its own record lists a doubt.", "r²SCAN+rVV10": -0.5, "HSE06-D3(BJ)": -0.47, "rev-vdW-DF2": -0.65, "RPBE": -0.55}, {"member": "with one C atom just under the site", "note": "Its own record lists a doubt.", "r²SCAN+rVV10": -0.59, "HSE06-D3(BJ)": -0.57, "rev-vdW-DF2": -0.75, "RPBE": -0.67}, {"member": "with one Ge atom in the nearest like top site that isn't bonded to the site", "note": "Its own record lists a doubt.", "r²SCAN+rVV10": -0.39, "HSE06-D3(BJ)": -0.34, "rev-vdW-DF2": -0.54, "RPBE": -0.43}, {"member": "with one Ge atom just under the site", "note": "Its own record lists a doubt.", "r²SCAN+rVV10": -0.44, "HSE06-D3(BJ)": -0.42, "rev-vdW-DF2": -0.59, "RPBE": -0.48}, {"member": "with one P atom in the nearest like top site that isn't bonded to the site", "note": "Its own record lists a doubt.", "r²SCAN+rVV10": -0.36, "HSE06-D3(BJ)": -0.34, "rev-vdW-DF2": -0.51, "RPBE": -0.42}, {"member": "with one P atom just under the site", "note": "Its own record lists a doubt.", "r²SCAN+rVV10": -0.33, "HSE06-D3(BJ)": -0.25, "rev-vdW-DF2": -0.3, "RPBE": -0.23}], "agreement": {"margin": 0.03, "all methods but RPBE": {"on_each_member's_sign": {"agree": 7, "disagree": 0}, "on_each_pair's_order": {"agree": 17, "disagree": 0, "too_close_to_tell": 4}}, "all methods": {"on_each_member's_sign": {"agree": 7, "disagree": 0}, "on_each_pair's_order": {"agree": 17, "disagree": 0, "too_close_to_tell": 4}}, "HSE06-D3(BJ) against r²SCAN+rVV10": {"on_each_member's_sign": {"agree": 7, "disagree": 0}, "on_each_pair's_order": {"agree": 17, "disagree": 0, "too_close_to_tell": 4}, "mean_difference": 0.0343, "mean_absolute_difference_as_percent_of_the_mean_size": 7.9, "mean_absolute_difference_in_changes_between_members_as_percent_of_their_mean_size": 22.5}, "rev-vdW-DF2 against r²SCAN+rVV10": {"on_each_member's_sign": {"agree": 7, "disagree": 0}, "on_each_pair's_order": {"agree": 17, "disagree": 0, "too_close_to_tell": 4}, "mean_difference": -0.127, "mean_absolute_difference_as_percent_of_the_mean_size": 31.4, "mean_absolute_difference_in_changes_between_members_as_percent_of_their_mean_size": 53.2}, "RPBE against r²SCAN+rVV10": {"on_each_member's_sign": {"agree": 7, "disagree": 0}, "on_each_pair's_order": {"agree": 17, "disagree": 0, "too_close_to_tell": 4}, "mean_difference": -0.0329, "mean_absolute_difference_as_percent_of_the_mean_size": 14.2, "mean_absolute_difference_in_changes_between_members_as_percent_of_their_mean_size": 54.1}}}]}